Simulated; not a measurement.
{"formula": "Sc3FeSi3", "space_group": "Pnma", "property": "orbital make-up of the electronic states", "method": {"name": "r²SCAN, with Löwdin's projections of the states", "program": "our DFT code", "known_error": "In our tests on 61 crystals, our DFT code and VASP agreed within 0.05 eV on a centre and 1 point on a share nine times in ten, but another choice of orbitals often changes a share by 10 to 60% of itself, and typically moves a centre by 0.1 eV, or by 0.3 for an early metal's d and 0.7 for a metal's p."}, "notes": ["Our DFT code projects the states on free atoms' orbitals, made orthogonal by Löwdin's method, and our own script averages over energy, so counts and shares are approximate.", "A shell's centre is the mean energy of the middle 80% of its filled states, over all its element's atoms, and its marks are the means around their 10% and 90% points. Its count includes its share of the bonds, so a formally empty shell has one too.", "Energies are from the Fermi level, and states are counted down to −12 eV, or −17 for Sc 3d and Si 3p. A shell may have gaps between its marks, so its centre is a mean and needn't be a level. Weight in a distant band can pull a mark far out, and the centre too.", "Densities of states are of both spins, and are converged to about 5%, except beside narrow peaks and in dips. Those at the Fermi level are averaged over about 0.1 eV, so beside a steep edge they take in its tail.", "The rest of the states lies in shells that aren't named, such as most elements' outer s, or in no orbital, as between the atoms. Most metals' empty p shells aren't projected on, so their neighbours' counts and shares take in part of that weight.", "The d shell of Sc is wide enough to take in part of the neighbours' states, so its weight in the filled states and at the Fermi level can be too high.", "The remaining notes are on the crystal's structure and ground state.", "r²SCAN puts the magnetic metals Cr, Fe and Co too low in energy beside many of their compounds, so one that has been made can seem unstable, most of all where that element is among its competing phases.", "r²SCAN can give a metal moments that are too large, or that the real one lacks, and can choose the wrong order."], "caution": "The crystal's structure or ground state is in some doubt; see the notes after the results.", "values": {"filled_shells": {"Sc 3d": {"electrons_per_atom": 2.0, "centre_eV": -2.0, "lower_mark_eV": -6.1, "upper_mark_eV": -0.4}, "Fe 3d": {"electrons_per_atom": 6.8, "centre_eV": -2.42, "lower_mark_eV": -4.0, "upper_mark_eV": -0.6}, "Si 3p": {"electrons_per_atom": 3.2, "centre_eV": -3.21, "lower_mark_eV": -6.4, "upper_mark_eV": -1.3}}, "states_at_the_fermi_level_per_eV_per_atom": 0.4, "mean_states_per_eV_per_atom_in_ranges_from_the_fermi_level": {"−1.5 to 0 eV": 0.59, "−0.3 to 0 eV": 0.37, "0 to 0.3 eV": 0.55, "0 to 1.5 eV": 0.64}, "shares_at_the_fermi_level_percent": {"Sc 3d": 53, "Fe 3d": 25, "Si 3p": 12, "the rest": 10}, "states_at_the_fermi_level_per_eV_per_atom_of_its_element": {"Sc 3d": 0.49, "Fe 3d": 0.69, "Si 3p": 0.11}}, "structure": {"cell": {"a": 11.738, "b": 3.928, "c": 10.229}, "sites": [["Sc", "4c", 0.0224, 0.25, 0.1215], ["Sc", "4c", 0.1027, 0.25, 0.4231], ["Sc", "4c", 0.3012, 0.25, 0.1643], ["Fe", "4c", 0.1769, 0.25, 0.885], ["Si", "4c", 0.0413, 0.25, 0.694], ["Si", "4c", 0.3225, 0.25, 0.5151], ["Si", "4c", 0.3412, 0.25, 0.7516]], "relaxed_in": "r²SCAN", "starting_structure": "a guess, made by putting other elements into another crystal's structure, and relaxing or resizing it with learned potentials"}, "ground_state": {"method": "r²SCAN", "program": "our DFT code", "energy_above_hull_meV_per_atom": 17, "magnetic_order": "antiferromagnetic"}, "notes_on_the_results": {"notes": ["Within 1.5 eV of the Fermi level the density of states, per eV and atom and averaged over about 0.1 eV, is highest (0.81) at −0.75 eV. Within 1.5 eV of the Fermi level it is lowest (0.35) at −0.10 eV.", "The remaining notes are on the crystal's structure and ground state.", "Another structure of this formula, one built by analogy with a form of Sc₃NiSi₃, in space group C2/m, lies 15 meV per atom below the crystal."]}, "run_times": {"this_property": ["Our DFT code, r²SCAN single point with density of states (56 atoms, 81 k-points, 425-point k-mesh for the density of states, spin-polarised): 30 min on 16 vCPUs (Intel Xeon)."]}}